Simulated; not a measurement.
{"material": "amorphous BScO₃ on 4H-SiC", "family": "amorphous insulators on GaN and silicon carbide", "design": {"channel": "4H-SiC", "host": "Sc", "guest": "B", "share": 0.5, "nitrogen": 0}, "what": "one periodic stack of amorphous BScO₃ and 4H-SiC(0001), with two interfaces", "formula": "Sc22B22C120H24O78Si120", "method": "Quenched from the melt with the learned potential PET-MAD, and partly relaxed in r²SCAN with the channel's inner planes held. The barriers use this stack's line-up, HSE06 edges for the channel, and dielectric-dependent PBE0 edges for the vibrating glass. The channel is two mirrored halves, whose backs are capped with hydrogen and face each other across a gap.", "check_against_measurements": {"summary": "Barriers for holes were compared with 18 photoemission values from three groups, mostly of simple oxides on GaN. A change of insulator within one group's values was 0.63 eV off, against 1.03 eV for predicting no change, but among the metal oxides alone it was hardly better than predicting no change. Barriers for electrons failed the same check (1.6 eV off, no better than no change), and oxynitrides, the interface's own dipole and the other properties are unchecked.", "properties": {"barrier for holes": {"bar": "missed, with an error in a change of 0.63 eV, where 0.5 was allowed and predicting no change gives 1.03", "least_change_taken_as_resolved": "0.65 eV"}}, "failed": {"barrier for electrons": "an error in a change of 1.63 eV, against a bar of 0.50 and 1.60 for predicting no change"}}, "known_limit": "Against 12 measured cases on GaN and SiC, ten of this method's conduction edges were within about 0.8 eV, as often high as low. MgO's was about 3 eV too low, and that of an oxide of Al and Ti 1.5 eV too high. So a change in the barrier for electrons between insulators was no better than predicting none.", "caveats": ["By our own rule, a cell is partly crystallised if its cations' strongest Bragg peak is over half a perfect crystal's. Glassy ones have 0.15 to 0.4 of it, and some lie between.", "The hybrid's gaps of these glasses can miss those of real films by about 2 eV either way. Silica's is 9.9 eV against a measured 8.9 (Afanas'ev and Stesmans, 2000), and MgO's barriers on GaN are 2.3 eV for holes and 0.1 for electrons, against a measured 1.2 and 2.8 (Supardan and colleagues, 2019)."], "quench_ps": 14.4, "partly_crystallised": false, "strongest_bragg_peak_of_the_cations": 0.15, "barriers_ev": {"electrons": 1.368, "holes": 2.986}, "r2scan_gap_at_one_k_point_ev": 3.035, "largest_force_left_ev_angstrom": 0.076, "structure_from_learned_potential": {"lattice_angstrom": [[9.228, 5.328, 0.0], [-9.228, 5.328, 0.0], [0.0, 0.0, 44.919]], "sites_fractional": [["Si", 0.9972, 0.4965, 0.6095], ["Si", 0.1686, 0.8345, 0.6128], ["Si", 0.0031, 0.0045, 0.6099], ["Si", 0.1655, 0.3371, 0.6101], ["Si", 0.335, 0.6722, 0.6115], ["Si", 0.3242, 0.1645, 0.6109], ["Si", 0.4953, 0.4964, 0.6116], ["Si", 0.6672, 0.8313, 0.6111], ["Si", 0.5008, 0.0084, 0.6101], ["Si", 0.6688, 0.3336, 0.6101], ["Si", 0.8289, 0.6681, 0.6104], ["Si", 0.8352, 0.1716, 0.6085], ["C", 0.1654, 0.6668, 0.5974], ["C", 0.3305, 0.0012, 0.5964], ["C", 0.1651, 0.17, 0.5951], ["C", 0.3341, 0.5041, 0.5966], ["C", 0.5026, 0.8383, 0.5976], ["C", 0.4969, 0.3305, 0.5978], ["C", 0.6622, 0.6645, 0.596], ["C", 0.8327, 0.0001, 0.5974], ["C", 0.6675, 0.1684, 0.5949], ["C", 0.833, 0.5035, 0.5963], ["C", 0.0, 0.834, 0.5977], ["C", 0.0004, 0.3346, 0.5943], ["Si", 0.1665, 0.6667, 0.5548], ["Si", 0.3325, 0.0002, 0.5545], ["Si", 0.1665, 0.1673, 0.5538], ["Si", 0.3336, 0.501, 0.5546], ["Si", 0.5006, 0.834, 0.5548], ["Si", 0.4991, 0.3326, 0.5548], ["Si", 0.6653, 0.6659, 0.5542], ["Si", 0.833, 0.9997, 0.5545], ["Si", 0.6665, 0.1669, 0.5537], ["Si", 0.8333, 0.5008, 0.5542], ["Si", 0.0005, 0.8333, 0.5548], ["Si", 0.0004, 0.3337, 0.5534], ["C", 0.1667, 0.5, 0.5401], ["C", 0.3333, 0.8333, 0.5401], ["C", 0.1667, 1.0, 0.5401], ["C", 0.3333, 0.3333, 0.5401], ["C", 0.5, 0.6667, 0.5401], ["C", 0.5, 0.1667, 0.5401], ["C", 0.6667, 0.5, 0.5401], ["C", 0.8333, 0.8333, 0.5401], ["C", 0.6667, 1.0, 0.5401], ["C", 0.8333, 0.3333, 0.5401], ["C", 0.0, 0.6667, 0.5401], ["C", 0.0, 0.1667, 0.5401], ["Si", 0.1667, 0.5, 0.498], ["Si", 0.3333, 0.8333, 0.498], ["Si", 0.1667, 1.0, 0.498], ["Si", 0.3333, 0.3333, 0.498], ["Si", 0.5, 0.6667, 0.498], ["Si", 0.5, 0.1667, 0.498], ["Si", 0.6667, 0.5, 0.498], ["Si", 0.8333, 0.8333, 0.498], ["Si", 0.6667, 1.0, 0.498], ["Si", 0.8333, 0.3333, 0.498], ["Si", 0.0, 0.6667, 0.498], ["Si", 0.0, 0.1667, 0.498], ["C", 0.1667, 0.6667, 0.4839], ["C", 0.3333, 0.0, 0.4839], ["C", 0.1667, 0.1667, 0.4839], ["C", 0.3333, 0.5, 0.4839], ["C", 0.5, 0.8333, 0.4839], ["C", 0.5, 0.3333, 0.4839], ["C", 0.6667, 0.6667, 0.4839], ["C", 0.8333, 0.0, 0.4839], ["C", 0.6667, 0.1667, 0.4839], ["C", 0.8333, 0.5, 0.4839], ["C", 0.0, 0.8333, 0.4839], ["C", 0.0, 0.3333, 0.4839], ["Si", 0.1667, 0.6667, 0.4419], ["Si", 0.3333, 0.0, 0.4419], ["Si", 0.1667, 0.1667, 0.4419], ["Si", 0.3333, 0.5, 0.4419], ["Si", 0.5, 0.8333, 0.4419], ["Si", 0.5, 0.3333, 0.4419], ["Si", 0.6667, 0.6667, 0.4419], ["Si", 0.8333, 0.0, 0.4419], ["Si", 0.6667, 0.1667, 0.4419], ["Si", 0.8333, 0.5, 0.4419], ["Si", 0.0, 0.8333, 0.4419], ["Si", 0.0, 0.3333, 0.4419], ["C", 1.0, 0.5, 0.428], ["C", 0.1667, 0.8333, 0.428], ["C", 0.0, 0.0, 0.428], ["C", 0.1667, 0.3333, 0.428], ["C", 0.3333, 0.6667, 0.428], ["C", 0.3333, 0.1667, 0.428], ["C", 0.5, 0.5, 0.428], ["C", 0.6667, 0.8333, 0.428], ["C", 0.5, 1.0, 0.428], ["C", 0.6667, 0.3333, 0.428], ["C", 0.8333, 0.6667, 0.428], ["C", 0.8333, 0.1667, 0.428], ["Si", 1.0, 0.5, 0.3859], ["Si", 0.1667, 0.8333, 0.3859], ["Si", 0.0, 0.0, 0.3859], ["Si", 0.1667, 0.3333, 0.3859], ["Si", 0.3333, 0.6667, 0.3859], ["Si", 0.3333, 0.1667, 0.3859], ["Si", 0.5, 0.5, 0.3859], ["Si", 0.6667, 0.8333, 0.3859], ["Si", 0.5, 1.0, 0.3859], ["Si", 0.6667, 0.3333, 0.3859], ["Si", 0.8333, 0.6667, 0.3859], ["Si", 0.8333, 0.1667, 0.3859], ["C", 0.1667, 0.6667, 0.3718], ["C", 0.3333, 0.0, 0.3718], ["C", 0.1667, 0.1667, 0.3718], ["C", 0.3333, 0.5, 0.3718], ["C", 0.5, 0.8333, 0.3718], ["C", 0.5, 0.3333, 0.3718], ["C", 0.6667, 0.6667, 0.3718], ["C", 0.8333, 0.0, 0.3718], ["C", 0.6667, 0.1667, 0.3718], ["C", 0.8333, 0.5, 0.3718], ["C", 0.0, 0.8333, 0.3718], ["C", 0.0, 0.3333, 0.3718], ["H", 0.1667, 0.6667, 0.348], ["H", 0.3333, 0.0, 0.348], ["H", 0.1667, 0.1667, 0.348], ["H", 0.3333, 0.5, 0.348], ["H", 0.5, 0.8333, 0.348], ["H", 0.5, 0.3333, 0.348], ["H", 0.6667, 0.6667, 0.348], ["H", 0.8333, 0.0, 0.348], ["H", 0.6667, 0.1667, 0.348], ["H", 0.8333, 0.5, 0.348], ["H", 0.0, 0.8333, 0.348], ["H", 0.0, 0.3333, 0.348], ["Si", 0.9986, 0.4988, 0.9984], ["Si", 0.1679, 0.8336, 0.0006], ["Si", 0.0, 0.0015, 0.0001], ["Si", 0.1731, 0.3416, 0.0016], ["Si", 0.3353, 0.6657, 0.0011], ["Si", 0.3382, 0.1641, 0.9994], ["Si", 0.5025, 0.5008, 1.0], ["Si", 0.6683, 0.8348, 0.0008], ["Si", 0.4984, 0.0036, 0.0], ["Si", 0.6704, 0.3361, 0.9989], ["Si", 0.8335, 0.6656, 0.0003], ["Si", 0.8383, 0.17, 0.9997], ["C", 0.1666, 0.6649, 0.0133], ["C", 0.3329, 0.9991, 0.0153], ["C", 0.1704, 0.1697, 0.0122], ["C", 0.3383, 0.5025, 0.0155], ["C", 0.5006, 0.8357, 0.0132], ["C", 0.5019, 0.3333, 0.0134], ["C", 0.6685, 0.6677, 0.0142], ["C", 0.8345, 0.0023, 0.0143], ["C", 0.6696, 0.1682, 0.0131], ["C", 0.8357, 0.5014, 0.014], ["C", 0.9999, 0.8342, 0.014], ["C", 0.0028, 0.3357, 0.0141], ["Si", 0.1661, 0.666, 0.0557], ["Si", 0.3333, 0.9999, 0.0564], ["Si", 0.1676, 0.1671, 0.0555], ["Si", 0.3343, 0.5004, 0.0567], ["Si", 0.4999, 0.8339, 0.0559], ["Si", 0.5004, 0.3332, 0.0556], ["Si", 0.6671, 0.6667, 0.0561], ["Si", 0.8335, 0.0004, 0.0561], ["Si", 0.6672, 0.1671, 0.0556], ["Si", 0.8339, 0.5003, 0.0558], ["Si", 0.9997, 0.8333, 0.056], ["Si", 0.0002, 0.334, 0.056], ["C", 0.1667, 0.5, 0.0699], ["C", 0.3333, 0.8333, 0.0699], ["C", 0.1667, 1.0, 0.0699], ["C", 0.3333, 0.3333, 0.0699], ["C", 0.5, 0.6667, 0.0699], ["C", 0.5, 0.1667, 0.0699], ["C", 0.6667, 0.5, 0.0699], ["C", 0.8333, 0.8333, 0.0699], ["C", 0.6667, 1.0, 0.0699], ["C", 0.8333, 0.3333, 0.0699], ["C", 0.0, 0.6667, 0.0699], ["C", 0.0, 0.1667, 0.0699], ["Si", 0.1667, 0.5, 0.1121], ["Si", 0.3333, 0.8333, 0.1121], ["Si", 0.1667, 1.0, 0.1121], ["Si", 0.3333, 0.3333, 0.1121], ["Si", 0.5, 0.6667, 0.1121], ["Si", 0.5, 0.1667, 0.1121], ["Si", 0.6667, 0.5, 0.1121], ["Si", 0.8333, 0.8333, 0.1121], ["Si", 0.6667, 1.0, 0.1121], ["Si", 0.8333, 0.3333, 0.1121], ["Si", 0.0, 0.6667, 0.1121], ["Si", 0.0, 0.1667, 0.1121], ["C", 0.1667, 0.6667, 0.1261], ["C", 0.3333, 0.0, 0.1261], ["C", 0.1667, 0.1667, 0.1261], ["C", 0.3333, 0.5, 0.1261], ["C", 0.5, 0.8333, 0.1261], ["C", 0.5, 0.3333, 0.1261], ["C", 0.6667, 0.6667, 0.1261], ["C", 0.8333, 0.0, 0.1261], ["C", 0.6667, 0.1667, 0.1261], ["C", 0.8333, 0.5, 0.1261], ["C", 0.0, 0.8333, 0.1261], ["C", 0.0, 0.3333, 0.1261], ["Si", 0.1667, 0.6667, 0.1682], ["Si", 0.3333, 0.0, 0.1682], ["Si", 0.1667, 0.1667, 0.1682], ["Si", 0.3333, 0.5, 0.1682], ["Si", 0.5, 0.8333, 0.1682], ["Si", 0.5, 0.3333, 0.1682], ["Si", 0.6667, 0.6667, 0.1682], ["Si", 0.8333, 0.0, 0.1682], ["Si", 0.6667, 0.1667, 0.1682], ["Si", 0.8333, 0.5, 0.1682], ["Si", 0.0, 0.8333, 0.1682], ["Si", 0.0, 0.3333, 0.1682], ["C", 1.0, 0.5, 0.1821], ["C", 0.1667, 0.8333, 0.1821], ["C", 0.0, 0.0, 0.1821], ["C", 0.1667, 0.3333, 0.1821], ["C", 0.3333, 0.6667, 0.1821], ["C", 0.3333, 0.1667, 0.1821], ["C", 0.5, 0.5, 0.1821], ["C", 0.6667, 0.8333, 0.1821], ["C", 0.5, 1.0, 0.1821], ["C", 0.6667, 0.3333, 0.1821], ["C", 0.8333, 0.6667, 0.1821], ["C", 0.8333, 0.1667, 0.1821], ["Si", 1.0, 0.5, 0.2242], ["Si", 0.1667, 0.8333, 0.2242], ["Si", 0.0, 0.0, 0.2242], ["Si", 0.1667, 0.3333, 0.2242], ["Si", 0.3333, 0.6667, 0.2242], ["Si", 0.3333, 0.1667, 0.2242], ["Si", 0.5, 0.5, 0.2242], ["Si", 0.6667, 0.8333, 0.2242], ["Si", 0.5, 1.0, 0.2242], ["Si", 0.6667, 0.3333, 0.2242], ["Si", 0.8333, 0.6667, 0.2242], ["Si", 0.8333, 0.1667, 0.2242], ["C", 0.1667, 0.6667, 0.2383], ["C", 0.3333, 0.0, 0.2383], ["C", 0.1667, 0.1667, 0.2383], ["C", 0.3333, 0.5, 0.2383], ["C", 0.5, 0.8333, 0.2383], ["C", 0.5, 0.3333, 0.2383], ["C", 0.6667, 0.6667, 0.2383], ["C", 0.8333, 0.0, 0.2383], ["C", 0.6667, 0.1667, 0.2383], ["C", 0.8333, 0.5, 0.2383], ["C", 0.0, 0.8333, 0.2383], ["C", 0.0, 0.3333, 0.2383], ["H", 0.1667, 0.6667, 0.2621], ["H", 0.3333, 0.0, 0.2621], ["H", 0.1667, 0.1667, 0.2621], ["H", 0.3333, 0.5, 0.2621], ["H", 0.5, 0.8333, 0.2621], ["H", 0.5, 0.3333, 0.2621], ["H", 0.6667, 0.6667, 0.2621], ["H", 0.8333, 0.0, 0.2621], ["H", 0.6667, 0.1667, 0.2621], ["H", 0.8333, 0.5, 0.2621], ["H", 0.0, 0.8333, 0.2621], ["H", 0.0, 0.3333, 0.2621], ["O", 0.4919, 0.3337, 0.7483], ["O", 0.9892, 0.9953, 0.9636], ["O", 0.5865, 0.891, 0.75], ["O", 0.5481, 0.3657, 0.6879], ["Sc", 0.9466, 0.0772, 0.8188], ["O", 0.126, 0.6246, 0.8757], ["Sc", 0.9952, 0.1061, 0.7223], ["B", 0.707, 0.7037, 0.6599], ["O", 0.8139, 0.9223, 0.7195], ["O", 0.9372, 0.9874, 0.8646], ["O", 0.4832, 0.0149, 0.964], ["O", 0.8455, 0.1964, 0.6448], ["O", 0.5274, 0.7298, 0.9067], ["O", 0.6669, 0.213, 0.8017], ["Sc", 0.958, 0.3845, 0.8594], ["O", 0.1947, 0.1896, 0.7494], ["B", 0.1519, 0.1047, 0.6608], ["Sc", 0.7425, 0.8616, 0.763], ["O", 0.3859, 0.4415, 0.6976], ["O", 0.5777, 0.9881, 0.6965], ["O", 0.7469, 0.2472, 0.8527], ["O", 0.3147, 0.5289, 0.8476], ["O", 0.1026, 0.478, 0.6993], ["B", 0.6398, 0.1985, 0.8318], ["Sc", 0.3538, 0.1167, 0.8086], ["O", 0.1521, 0.1177, 0.8025], ["O", 0.3982, 0.0568, 0.9184], ["Sc", 0.006, 0.8346, 0.9422], ["B", 0.7348, 0.6155, 0.7479], ["Sc", 0.3547, 0.2374, 0.7103], ["O", 0.9735, 0.283, 0.7325], ["O", 0.2999, 0.8326, 0.7345], ["O", 0.7439, 0.4995, 0.7395], ["Sc", 0.3554, 0.883, 0.6752], ["O", 0.2325, 0.5964, 0.7528], ["O", 0.6823, 0.346, 0.9632], ["Sc", 0.5207, 0.0308, 0.7365], ["O", 0.2325, 0.5017, 0.9206], ["O", 0.3426, 0.6891, 0.648], ["B", 0.6265, 0.3594, 0.7385], ["Sc", 0.0704, 0.424, 0.7724], ["O", 0.8597, 0.1755, 0.963], ["O", 0.2579, 0.4389, 0.7969], ["O", 0.9785, 0.7587, 0.806], ["O", 0.1608, 0.8344, 0.9646], ["O", 0.0149, 0.7537, 0.8559], ["O", 0.3537, 0.0115, 0.7697], ["B", 0.8143, 0.281, 0.793], ["O", 0.8567, 0.3123, 0.6885], ["O", 0.1882, 0.3788, 0.9647], ["O", 0.6719, 0.837, 0.9643], ["O", 0.1458, 0.1295, 0.6907], ["Sc", 0.6349, 0.6645, 0.9366], ["O", 0.8821, 0.4115, 0.7801], ["B", 0.6717, 0.7389, 0.821], ["O", 0.013, 0.2281, 0.857], ["Sc", 0.6063, 0.2061, 0.6807], ["Sc", 0.8457, 0.7699, 0.8783], ["O", 0.9906, 0.7074, 0.9056], ["O", 0.4854, 0.3955, 0.8777], ["O", 0.4841, 0.4909, 0.6478], ["Sc", 0.8107, 0.4647, 0.9313], ["O", 0.4437, 0.8626, 0.8808], ["O", 0.2873, 0.1549, 0.6475], ["O", 0.1047, 0.8259, 0.7595], ["B", 0.9834, 0.7701, 0.776], ["O", 0.56, 0.6374, 0.8041], ["Sc", 0.0132, 0.3347, 0.9331], ["O", 0.6469, 0.2471, 0.7309], ["O", 0.9782, 0.1483, 0.9077], ["O", 0.6884, 0.329, 0.6453], ["O", 0.504, 0.5122, 0.964], ["O", 0.1885, 0.8417, 0.6487], ["O", 0.3964, 0.0734, 0.7014], ["O", 0.8322, 0.6625, 0.9628], ["O", 0.6351, 0.6398, 0.6861], ["O", 0.0953, 0.484, 0.8227], ["B", 0.2502, 0.8892, 0.7565], ["O", 0.8944, 0.2143, 0.7996], ["B", 0.2967, 0.6966, 0.7317], ["Sc", 0.4799, 0.4823, 0.8402], ["O", 0.9781, 0.4642, 0.6456], ["B", 0.5501, 0.8654, 0.8986], ["B", 0.5983, 0.4175, 0.8944], ["O", 0.8321, 0.8375, 0.9178], ["B", 0.9789, 0.363, 0.7073], ["O", 0.1653, 0.3441, 0.6459], ["B", 0.2237, 0.4866, 0.8224], ["B", 0.5153, 0.4768, 0.6801], ["Sc", 0.5436, 0.1055, 0.8877], ["B", 0.1125, 0.1173, 0.7733], ["O", 0.8548, 0.7324, 0.7618], ["O", 0.678, 0.8102, 0.6484], ["O", 0.6799, 0.6871, 0.8489], ["Sc", 0.6061, 0.8232, 0.7048], ["O", 0.4992, 0.0274, 0.6461], ["O", 0.217, 0.9217, 0.827], ["Sc", 0.2667, 0.5078, 0.6747], ["O", 0.4481, 0.3418, 0.8088], ["O", 0.9167, 0.3892, 0.9038], ["O", 0.3716, 0.7014, 0.7063], ["Sc", 0.3188, 0.6426, 0.8849], ["B", 0.0829, 0.8166, 0.8281], ["B", 0.0556, 0.6973, 0.8801], ["O", 0.8029, 0.671, 0.6469], ["O", 0.6599, 0.9987, 0.907], ["B", 0.4094, 0.0722, 0.948], ["O", 0.6353, 0.3179, 0.9026], ["O", 0.7633, 0.8766, 0.8111], ["Sc", 0.8158, 0.0013, 0.9363], ["O", 0.4996, 0.1306, 0.8421], ["O", 0.3325, 0.6449, 0.9645], ["O", 0.3499, 0.1453, 0.9633], ["O", 0.9627, 0.0397, 0.769], ["O", 0.6181, 0.6355, 0.7481], ["B", 0.9771, 0.1197, 0.8779], ["Sc", 0.4437, 0.4648, 0.7737], ["B", 0.8882, 0.3301, 0.6577], ["O", 0.9864, 0.4819, 0.9618], ["O", 0.6971, 0.5581, 0.9056], ["O", 0.0226, 0.0217, 0.6464], ["B", 0.2655, 0.5159, 0.9501]]}, "structure_after_r2scan": {"lattice_angstrom": [[9.228, 5.328, 0.0], [-9.228, 5.328, 0.0], [0.0, 0.0, 44.919]], "sites_fractional": [["Si", 0.9989, 0.4975, 0.6094], ["Si", 0.1674, 0.8323, 0.6115], ["Si", 0.0028, 0.0026, 0.6095], ["Si", 0.1649, 0.3358, 0.6099], ["Si", 0.3331, 0.668, 0.6111], ["Si", 0.3246, 0.1624, 0.6102], ["Si", 0.4954, 0.4945, 0.6103], ["Si", 0.6666, 0.8292, 0.611], ["Si", 0.5001, 0.0071, 0.6095], ["Si", 0.6726, 0.333, 0.6095], ["Si", 0.829, 0.6668, 0.6097], ["Si", 0.8353, 0.1708, 0.6093], ["C", 0.1658, 0.6657, 0.5968], ["C", 0.3302, 0.9996, 0.5959], ["C", 0.1652, 0.1691, 0.5952], ["C", 0.3336, 0.5017, 0.5963], ["C", 0.5018, 0.8363, 0.598], ["C", 0.4992, 0.3285, 0.5979], ["C", 0.6623, 0.6636, 0.5956], ["C", 0.8325, 0.9991, 0.5979], ["C", 0.6676, 0.1668, 0.5948], ["C", 0.8339, 0.503, 0.596], ["C", 0.9994, 0.8328, 0.5972], ["C", 0.0001, 0.3337, 0.5946], ["Si", 0.1663, 0.6661, 0.5545], ["Si", 0.3324, 0.9999, 0.5541], ["Si", 0.1664, 0.1673, 0.5538], ["Si", 0.3332, 0.5006, 0.5543], ["Si", 0.5005, 0.8336, 0.5547], ["Si", 0.4997, 0.3318, 0.5546], ["Si", 0.6654, 0.666, 0.554], ["Si", 0.833, 0.9998, 0.5545], ["Si", 0.6667, 0.1666, 0.5536], ["Si", 0.8335, 0.5007, 0.554], ["Si", 0.0003, 0.833, 0.5545], ["Si", 0.0003, 0.3335, 0.5536], ["C", 0.1667, 0.5, 0.5401], ["C", 0.3333, 0.8333, 0.5401], ["C", 0.1667, 1.0, 0.5401], ["C", 0.3333, 0.3333, 0.5401], ["C", 0.5, 0.6667, 0.5401], ["C", 0.5, 0.1667, 0.5401], ["C", 0.6667, 0.5, 0.5401], ["C", 0.8333, 0.8333, 0.5401], ["C", 0.6667, 1.0, 0.5401], ["C", 0.8333, 0.3333, 0.5401], ["C", 0.0, 0.6667, 0.5401], ["C", 0.0, 0.1667, 0.5401], ["Si", 0.1667, 0.5, 0.498], ["Si", 0.3333, 0.8333, 0.498], ["Si", 0.1667, 1.0, 0.498], ["Si", 0.3333, 0.3333, 0.498], ["Si", 0.5, 0.6667, 0.498], ["Si", 0.5, 0.1667, 0.498], ["Si", 0.6667, 0.5, 0.498], ["Si", 0.8333, 0.8333, 0.498], ["Si", 0.6667, 1.0, 0.498], ["Si", 0.8333, 0.3333, 0.498], ["Si", 0.0, 0.6667, 0.498], ["Si", 0.0, 0.1667, 0.498], ["C", 0.1667, 0.6667, 0.4839], ["C", 0.3333, 0.0, 0.4839], ["C", 0.1667, 0.1667, 0.4839], ["C", 0.3333, 0.5, 0.4839], ["C", 0.5, 0.8333, 0.4839], ["C", 0.5, 0.3333, 0.4839], ["C", 0.6667, 0.6667, 0.4839], ["C", 0.8333, 0.0, 0.4839], ["C", 0.6667, 0.1667, 0.4839], ["C", 0.8333, 0.5, 0.4839], ["C", 0.0, 0.8333, 0.4839], ["C", 0.0, 0.3333, 0.4839], ["Si", 0.1667, 0.6667, 0.4419], ["Si", 0.3333, 0.0, 0.4419], ["Si", 0.1667, 0.1667, 0.4419], ["Si", 0.3333, 0.5, 0.4419], ["Si", 0.5, 0.8333, 0.4419], ["Si", 0.5, 0.3333, 0.4419], ["Si", 0.6667, 0.6667, 0.4419], ["Si", 0.8333, 0.0, 0.4419], ["Si", 0.6667, 0.1667, 0.4419], ["Si", 0.8333, 0.5, 0.4419], ["Si", 0.0, 0.8333, 0.4419], ["Si", 0.0, 0.3333, 0.4419], ["C", 1.0, 0.5, 0.428], ["C", 0.1667, 0.8333, 0.428], ["C", 0.0, 0.0, 0.428], ["C", 0.1667, 0.3333, 0.428], ["C", 0.3333, 0.6667, 0.428], ["C", 0.3333, 0.1667, 0.428], ["C", 0.5, 0.5, 0.428], ["C", 0.6667, 0.8333, 0.428], ["C", 0.5, 1.0, 0.428], ["C", 0.6667, 0.3333, 0.428], ["C", 0.8333, 0.6667, 0.428], ["C", 0.8333, 0.1667, 0.428], ["Si", 1.0, 0.5, 0.3859], ["Si", 0.1667, 0.8333, 0.3859], ["Si", 0.0, 0.0, 0.3859], ["Si", 0.1667, 0.3333, 0.3859], ["Si", 0.3333, 0.6667, 0.3859], ["Si", 0.3333, 0.1667, 0.3859], ["Si", 0.5, 0.5, 0.3859], ["Si", 0.6667, 0.8333, 0.3859], ["Si", 0.5, 1.0, 0.3859], ["Si", 0.6667, 0.3333, 0.3859], ["Si", 0.8333, 0.6667, 0.3859], ["Si", 0.8333, 0.1667, 0.3859], ["C", 0.1667, 0.6667, 0.3718], ["C", 0.3333, 0.0, 0.3718], ["C", 0.1667, 0.1667, 0.3718], ["C", 0.3333, 0.5, 0.3718], ["C", 0.5, 0.8333, 0.3718], ["C", 0.5, 0.3333, 0.3718], ["C", 0.6667, 0.6667, 0.3718], ["C", 0.8333, 0.0, 0.3718], ["C", 0.6667, 0.1667, 0.3718], ["C", 0.8333, 0.5, 0.3718], ["C", 0.0, 0.8333, 0.3718], ["C", 0.0, 0.3333, 0.3718], ["H", 0.1667, 0.6667, 0.348], ["H", 0.3333, 0.0, 0.348], ["H", 0.1667, 0.1667, 0.348], ["H", 0.3333, 0.5, 0.348], ["H", 0.5, 0.8333, 0.348], ["H", 0.5, 0.3333, 0.348], ["H", 0.6667, 0.6667, 0.348], ["H", 0.8333, 0.0, 0.348], ["H", 0.6667, 0.1667, 0.348], ["H", 0.8333, 0.5, 0.348], ["H", 0.0, 0.8333, 0.348], ["H", 0.0, 0.3333, 0.348], ["Si", 0.9974, 0.4973, 0.9985], ["Si", 0.167, 0.8323, 0.0001], ["Si", 0.9987, 0.0, 0.0001], ["Si", 0.1718, 0.3395, 0.0018], ["Si", 0.3337, 0.6642, 0.0009], ["Si", 0.3374, 0.1624, 0.9989], ["Si", 0.4994, 0.4981, 0.0002], ["Si", 0.666, 0.8328, 0.001], ["Si", 0.4973, 0.0019, 0.9999], ["Si", 0.6686, 0.3343, 0.9986], ["Si", 0.831, 0.6631, 0.0005], ["Si", 0.8369, 0.1684, 0.9998], ["C", 0.1657, 0.664, 0.0131], ["C", 0.3318, 0.9978, 0.015], ["C", 0.1696, 0.168, 0.012], ["C", 0.3365, 0.5012, 0.0156], ["C", 0.499, 0.8342, 0.0132], ["C", 0.5005, 0.3316, 0.0132], ["C", 0.6664, 0.6658, 0.0142], ["C", 0.8332, 0.0006, 0.0142], ["C", 0.6684, 0.167, 0.0129], ["C", 0.8341, 0.4994, 0.0138], ["C", 0.9986, 0.8324, 0.0138], ["C", 0.0016, 0.3341, 0.014], ["Si", 0.166, 0.6658, 0.0556], ["Si", 0.333, 0.9996, 0.0562], ["Si", 0.1676, 0.1668, 0.0555], ["Si", 0.334, 0.5002, 0.0567], ["Si", 0.4995, 0.8336, 0.0558], ["Si", 0.5001, 0.3327, 0.0555], ["Si", 0.6667, 0.6663, 0.0561], ["Si", 0.8332, 0.0001, 0.0561], ["Si", 0.667, 0.1668, 0.0555], ["Si", 0.8336, 0.4998, 0.0558], ["Si", 0.9994, 0.8329, 0.0559], ["Si", 0.9999, 0.3337, 0.0561], ["C", 0.1667, 0.5, 0.0699], ["C", 0.3333, 0.8333, 0.0699], ["C", 0.1667, 1.0, 0.0699], ["C", 0.3333, 0.3333, 0.0699], ["C", 0.5, 0.6667, 0.0699], ["C", 0.5, 0.1667, 0.0699], ["C", 0.6667, 0.5, 0.0699], ["C", 0.8333, 0.8333, 0.0699], ["C", 0.6667, 1.0, 0.0699], ["C", 0.8333, 0.3333, 0.0699], ["C", 0.0, 0.6667, 0.0699], ["C", 0.0, 0.1667, 0.0699], ["Si", 0.1667, 0.5, 0.1121], ["Si", 0.3333, 0.8333, 0.1121], ["Si", 0.1667, 1.0, 0.1121], ["Si", 0.3333, 0.3333, 0.1121], ["Si", 0.5, 0.6667, 0.1121], ["Si", 0.5, 0.1667, 0.1121], ["Si", 0.6667, 0.5, 0.1121], ["Si", 0.8333, 0.8333, 0.1121], ["Si", 0.6667, 1.0, 0.1121], ["Si", 0.8333, 0.3333, 0.1121], ["Si", 0.0, 0.6667, 0.1121], ["Si", 0.0, 0.1667, 0.1121], ["C", 0.1667, 0.6667, 0.1261], ["C", 0.3333, 0.0, 0.1261], ["C", 0.1667, 0.1667, 0.1261], ["C", 0.3333, 0.5, 0.1261], ["C", 0.5, 0.8333, 0.1261], ["C", 0.5, 0.3333, 0.1261], ["C", 0.6667, 0.6667, 0.1261], ["C", 0.8333, 0.0, 0.1261], ["C", 0.6667, 0.1667, 0.1261], ["C", 0.8333, 0.5, 0.1261], ["C", 0.0, 0.8333, 0.1261], ["C", 0.0, 0.3333, 0.1261], ["Si", 0.1667, 0.6667, 0.1682], ["Si", 0.3333, 0.0, 0.1682], ["Si", 0.1667, 0.1667, 0.1682], ["Si", 0.3333, 0.5, 0.1682], ["Si", 0.5, 0.8333, 0.1682], ["Si", 0.5, 0.3333, 0.1682], ["Si", 0.6667, 0.6667, 0.1682], ["Si", 0.8333, 0.0, 0.1682], ["Si", 0.6667, 0.1667, 0.1682], ["Si", 0.8333, 0.5, 0.1682], ["Si", 0.0, 0.8333, 0.1682], ["Si", 0.0, 0.3333, 0.1682], ["C", 1.0, 0.5, 0.1821], ["C", 0.1667, 0.8333, 0.1821], ["C", 0.0, 0.0, 0.1821], ["C", 0.1667, 0.3333, 0.1821], ["C", 0.3333, 0.6667, 0.1821], ["C", 0.3333, 0.1667, 0.1821], ["C", 0.5, 0.5, 0.1821], ["C", 0.6667, 0.8333, 0.1821], ["C", 0.5, 1.0, 0.1821], ["C", 0.6667, 0.3333, 0.1821], ["C", 0.8333, 0.6667, 0.1821], ["C", 0.8333, 0.1667, 0.1821], ["Si", 1.0, 0.5, 0.2242], ["Si", 0.1667, 0.8333, 0.2242], ["Si", 0.0, 0.0, 0.2242], ["Si", 0.1667, 0.3333, 0.2242], ["Si", 0.3333, 0.6667, 0.2242], ["Si", 0.3333, 0.1667, 0.2242], ["Si", 0.5, 0.5, 0.2242], ["Si", 0.6667, 0.8333, 0.2242], ["Si", 0.5, 1.0, 0.2242], ["Si", 0.6667, 0.3333, 0.2242], ["Si", 0.8333, 0.6667, 0.2242], ["Si", 0.8333, 0.1667, 0.2242], ["C", 0.1667, 0.6667, 0.2383], ["C", 0.3333, 0.0, 0.2383], ["C", 0.1667, 0.1667, 0.2383], ["C", 0.3333, 0.5, 0.2383], ["C", 0.5, 0.8333, 0.2383], ["C", 0.5, 0.3333, 0.2383], ["C", 0.6667, 0.6667, 0.2383], ["C", 0.8333, 0.0, 0.2383], ["C", 0.6667, 0.1667, 0.2383], ["C", 0.8333, 0.5, 0.2383], ["C", 0.0, 0.8333, 0.2383], ["C", 0.0, 0.3333, 0.2383], ["H", 0.1667, 0.6667, 0.2621], ["H", 0.3333, 0.0, 0.2621], ["H", 0.1667, 0.1667, 0.2621], ["H", 0.3333, 0.5, 0.2621], ["H", 0.5, 0.8333, 0.2621], ["H", 0.5, 0.3333, 0.2621], ["H", 0.6667, 0.6667, 0.2621], ["H", 0.8333, 0.0, 0.2621], ["H", 0.6667, 0.1667, 0.2621], ["H", 0.8333, 0.5, 0.2621], ["H", 0.0, 0.8333, 0.2621], ["H", 0.0, 0.3333, 0.2621], ["O", 0.4663, 0.3154, 0.748], ["O", 0.9864, 0.9926, 0.9635], ["O", 0.5868, 0.8723, 0.746], ["O", 0.5373, 0.3507, 0.6853], ["Sc", 0.9378, 0.0552, 0.8215], ["O", 0.1702, 0.6901, 0.8834], ["Sc", 0.974, 0.0717, 0.7167], ["B", 0.7033, 0.6938, 0.6595], ["O", 0.8019, 0.8865, 0.7148], ["O", 0.9266, 0.967, 0.8663], ["O", 0.4831, 0.0125, 0.9637], ["O", 0.8416, 0.2005, 0.6452], ["O", 0.5316, 0.7294, 0.9061], ["O", 0.7026, 0.2431, 0.8019], ["Sc", 0.9318, 0.3403, 0.8624], ["O", 0.1742, 0.2382, 0.7524], ["B", 0.1527, 0.0939, 0.6603], ["Sc", 0.741, 0.8416, 0.7604], ["O", 0.3751, 0.4315, 0.6946], ["O", 0.5799, 0.9869, 0.6952], ["O", 0.7278, 0.1889, 0.8527], ["O", 0.3024, 0.522, 0.8484], ["O", 0.0808, 0.4422, 0.708], ["B", 0.6433, 0.1864, 0.8293], ["Sc", 0.3361, 0.1118, 0.8084], ["O", 0.1302, 0.1061, 0.7999], ["O", 0.4055, 0.0586, 0.9178], ["Sc", 0.9999, 0.8302, 0.943], ["B", 0.7253, 0.5895, 0.7525], ["Sc", 0.3547, 0.2322, 0.7084], ["O", 0.9141, 0.2167, 0.7253], ["O", 0.3083, 0.7969, 0.7452], ["O", 0.7247, 0.4646, 0.7484], ["Sc", 0.3473, 0.8749, 0.673], ["O", 0.3003, 0.5661, 0.7495], ["O", 0.6785, 0.3431, 0.9626], ["Sc", 0.5098, 0.0085, 0.7363], ["O", 0.2365, 0.4967, 0.9205], ["O", 0.3335, 0.6769, 0.6478], ["B", 0.6024, 0.3331, 0.743], ["Sc", 0.0909, 0.3883, 0.7575], ["O", 0.8589, 0.1736, 0.963], ["O", 0.2168, 0.4355, 0.7986], ["O", 0.9692, 0.742, 0.8076], ["O", 0.1585, 0.8325, 0.9642], ["O", 0.0018, 0.738, 0.8575], ["O", 0.3444, 0.0001, 0.7708], ["B", 0.8409, 0.2742, 0.7915], ["O", 0.8359, 0.3233, 0.6876], ["O", 0.1878, 0.3759, 0.9649], ["O", 0.668, 0.8329, 0.9645], ["O", 0.1473, 0.1133, 0.6907], ["Sc", 0.6293, 0.6587, 0.9377], ["O", 0.9249, 0.3912, 0.7747], ["B", 0.658, 0.7245, 0.8197], ["O", 0.0142, 0.207, 0.8569], ["Sc", 0.5994, 0.1912, 0.6811], ["Sc", 0.8262, 0.748, 0.8797], ["O", 0.9701, 0.6942, 0.9071], ["O", 0.4833, 0.3794, 0.8751], ["O", 0.4854, 0.4842, 0.6461], ["Sc", 0.8099, 0.4632, 0.9315], ["O", 0.4653, 0.8658, 0.8764], ["O", 0.2873, 0.1483, 0.647], ["O", 0.1021, 0.7971, 0.762], ["B", 0.9787, 0.7492, 0.7776], ["O", 0.5375, 0.6274, 0.804], ["Sc", 0.0154, 0.3326, 0.9344], ["O", 0.6211, 0.2238, 0.7323], ["O", 0.9753, 0.1412, 0.908], ["O", 0.7114, 0.3314, 0.6454], ["O", 0.4964, 0.5059, 0.9641], ["O", 0.1836, 0.8371, 0.6475], ["O", 0.3825, 0.0487, 0.7017], ["O", 0.826, 0.6577, 0.9629], ["O", 0.6278, 0.6249, 0.6851], ["O", 0.0691, 0.4757, 0.8339], ["B", 0.2483, 0.8638, 0.7616], ["O", 0.8875, 0.1783, 0.7986], ["B", 0.3236, 0.6821, 0.7334], ["Sc", 0.4624, 0.4729, 0.8398], ["O", 0.9792, 0.4695, 0.6457], ["B", 0.5601, 0.8661, 0.8971], ["B", 0.5954, 0.4067, 0.8928], ["O", 0.8246, 0.8299, 0.9184], ["B", 0.9412, 0.3288, 0.7063], ["O", 0.1653, 0.3435, 0.6459], ["B", 0.1927, 0.477, 0.8258], ["B", 0.5069, 0.4676, 0.6777], ["Sc", 0.5397, 0.0938, 0.8852], ["B", 0.0954, 0.1214, 0.7713], ["O", 0.8538, 0.7113, 0.7617], ["O", 0.674, 0.8023, 0.6486], ["O", 0.6699, 0.6741, 0.8474], ["Sc", 0.6028, 0.8159, 0.7007], ["O", 0.4958, 0.0284, 0.6456], ["O", 0.1981, 0.9229, 0.829], ["Sc", 0.244, 0.4973, 0.6759], ["O", 0.4154, 0.3326, 0.8071], ["O", 0.926, 0.3934, 0.9043], ["O", 0.3619, 0.7033, 0.7039], ["Sc", 0.3223, 0.645, 0.8853], ["B", 0.0695, 0.8067, 0.8304], ["B", 0.0584, 0.7081, 0.8835], ["O", 0.8021, 0.6667, 0.6463], ["O", 0.6631, 0.9979, 0.9076], ["B", 0.4116, 0.0713, 0.9477], ["O", 0.647, 0.3159, 0.8988], ["O", 0.7579, 0.8574, 0.8083], ["Sc", 0.8125, 0.9965, 0.9373], ["O", 0.5, 0.1305, 0.8362], ["O", 0.3316, 0.6424, 0.9642], ["O", 0.35, 0.1431, 0.9627], ["O", 0.9652, 0.012, 0.7605], ["O", 0.6135, 0.6153, 0.7499], ["B", 0.9735, 0.1024, 0.879], ["Sc", 0.413, 0.4618, 0.7727], ["B", 0.8542, 0.3378, 0.6551], ["O", 0.984, 0.4792, 0.9618], ["O", 0.6816, 0.5463, 0.9058], ["O", 0.0224, 0.0171, 0.6462], ["B", 0.2676, 0.5127, 0.9501]]}, "definitions": "The barrier for holes is the channel's valence edge less the insulator's, and that for electrons is the insulator's conduction edge less the channel's. By our own rule, the glass's valence edge passes over one filled level for every 20 anions, which in oxides usually puts it 0.2 to 0.7 eV under the highest, and with nitrogen can put it further. Its conduction edge passes over up to as many empty levels that are spread over fewer than ten atoms.", "run_times": ["r²SCAN and HSE06 on the channel's crystal (8 atoms): 8 s on 16 vCPUs (Intel Xeon).", "melt, quench and vibrations of the glass with PET-MAD, 6 runs (120 atoms): 2,685 to 4,186 s each on 4 vCPUs (AMD EPYC).", "r²SCAN relaxation of the glass in the DFT code, 6 runs (120 atoms): 204 to 570 s each on 16 vCPUs (AMD EPYC, Intel Xeon).", "levels of the glass in the DFT code, once with HSE06 and twice with dielectric-dependent PBE0, 6 runs (120 atoms): 371 to 1,030 s each on 16 vCPUs (AMD EPYC, Intel Xeon).", "melt and quench of the insulator on the channel with PET-MAD, 10 runs (290 atoms): 714 to 3,155 s each on 16 vCPUs (AMD EPYC, Intel Xeon).", "r²SCAN relaxation of the stack in the DFT code, 10 runs (386 atoms): 198 to 707 s each on 16 vCPUs (AMD EPYC, Intel Xeon)."]}